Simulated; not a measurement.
{"formula": "CsN3", "space_group": "I4/mcm", "property": "electric field gradients and quadrupole couplings", "method": {"name": "r²SCAN", "program": "dft", "known_error": "In our tests on 74 crystals, 83 quadrupole couplings of various elements lay typically 10% from the measured ones, and within 25% four times in five, though small ones can be far off."}, "notes": ["The gradients are for atoms at rest. Vzz is the tensor's principal value of largest size. A coupling is the size of eQVzz/h, for the isotope's tabulated quadrupole moment Q (Stone, IAEA, INDC(NDS)-0833, 2021). A site's number counts its element's sites in the structure's order.", "The remaining notes are on the crystal's structure and ground state.", "r²SCAN makes azides too stable beside N₂. So an azide can seem stable though the real one would release energy by giving off N₂.", "The gap in r²SCAN is typically 20 to 30% too narrow, by our tests."], "values": {"sites": {"Cs": {"Vzz_1e21_V_per_m2": -1.36, "asymmetry": 0.0, "isotope": "133Cs", "quadrupole_coupling_size_MHz": 0.113, "highest_NQR_line_MHz": 0.024}, "N1": {"Vzz_1e21_V_per_m2": -1.4, "asymmetry": 0.15, "Vzz_axis": "at right angles to c (towards a neighbouring N)", "isotope": "14N", "quadrupole_coupling_size_MHz": 0.693, "highest_NQR_line_MHz": 0.545}, "N2": {"Vzz_1e21_V_per_m2": 4.2, "asymmetry": 0.04, "Vzz_axis": "at right angles to c (towards a neighbouring N)", "isotope": "14N", "quadrupole_coupling_size_MHz": 2.08, "highest_NQR_line_MHz": 1.58}}}, "structure": {"cell": {"a": 6.573, "c": 8.089}, "sites": [["Cs", "4a", 0, 0, 0.25], ["N", "4d", 0, 0.5, 0], ["N", "8h", 0.1267, 0.6267, 0]], "relaxed_in": "r²SCAN", "starting_structure": "a measured one from the Crystallography Open Database"}, "ground_state": {"method": "r²SCAN", "program": "dft", "energy_above_hull_meV_per_atom": 0, "magnetic_order": "none"}, "notes_on_the_results": {"notes": ["By Löwdin's projections, N1's p orbital along the axis of Vzz holds 1.12 electrons, and the two across it 1.21 each on average; N2's p orbital along the axis of Vzz holds 1.17 electrons, and the two across it 1.33 each on average. These counts move charge from anions to cations, so they compare only between sites with like neighbours, and to about 0.03 electron. In our tests an imbalance of under 0.2 electron followed the gradient poorly."]}, "run_times": {"this_property": ["r²SCAN single point with electric field gradients (8 atoms, 6×6×6 k-mesh): 5 s on 4 vCPUs (AMD EPYC).", "r²SCAN single point (8 atoms, 6×6×6 k-mesh): 5 s on 4 vCPUs (AMD EPYC).", "Together these used 40 vCPU-seconds."]}}